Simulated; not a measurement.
{"material": "amorphous Zr₆₀Sr₄₀ oxide", "family": "amorphous high-κ oxides", "design": {"base": "Zr", "second": "Sr", "second_percent": 40, "third": null, "third_percent": 0, "fourth": null, "fourth_percent": 0, "nitrogen": 0}, "nominal_atomic_percent": {"O": 61.54, "Sr": 15.38, "Zr": 23.08}, "method": "One cell of this glass, which learned potentials quenched from the melt and DFT then relaxed. One cell's values scatter about the glass's. Springs kept the hot anions from pairing. So fast a quench leaves more disorder than a real glass has, and the composition may really crystallise or unmix. VASP then calculated the cells in r²SCAN+rVV10 at one k-point, without spin. A cell counts as relaxed if no force is over 0.15 eV/Å. A learned potential proposes how the ions follow a strain or a field, and directions in which it slides are pinned. That can leave one cell's modulus a fifth too high. The moduli are Voigt's averages, an upper bound. Neighbours are counted within 1.32 times the cation's usual distance to its three nearest anions, and their means are over the cations. The mean bond length averages each kind of bond's median. The formation energy is from the elements' crystals and molecules, whose runs had their own cutoff and k-meshes, with no correction. The electrons' responses are plain r²SCAN's. The spectrum is of independent electrons on a finer mesh, with the empty bands raised by HSE06's shift. Tauc's line is fitted where α is 30,000 to 200,000 per cm, and no gap is given where it ends well below the cells' lowest transitions. The index is at 633 nm, from ε∞ in a finite field, with that spectrum's dispersion.", "check_against_measurements": {"summary": "Against measurements on dense films and bulk glasses of oxides and oxynitrides, this method's mean error, and its root-mean-square error in a change, were: density 1% low and 5% (45 cases); Young's modulus 18% low and 21% (29 cases); index 1% high and 3% (34 cases); dielectric constant κ 3% low and 37% (76 cases); Tauc gap 13% low and 23% (31 cases, and 1 with no value). Over amorphous materials of all sorts, they were 1% high and 2% for 50 bond lengths, and 1% high and 13% for 53 coordination numbers. No formation energy or thermal conductivity was compared.", "properties": {"density": {"bar": "met", "least_change_taken_as_resolved": "12%"}, "Young's modulus": {"bar": "missed, with an error in a change of 21% (23% among films), against a bar of 11% and 64% for predicting no change", "least_change_taken_as_resolved": "26%"}, "refractive index": {"bar": "missed, with an error in a change of 4.1% among films, against a bar of 3.5% and 19% for predicting no change", "least_change_taken_as_resolved": "7%"}, "dielectric constant κ": {"bar": "missed, with an error in a change of 37% (45% among films), against a bar of 15% and 90% for predicting no change", "least_change_taken_as_resolved": "57%"}, "Tauc gap": {"bar": "missed, with an error in a change of 23%, against a bar of 9% and 39% for predicting no change", "least_change_taken_as_resolved": "26%"}, "mean bond length": {"bar": "missed, with an error in a change of 2.7% among films, against a bar of 2% and 22% for predicting no change", "least_change_taken_as_resolved": "4%"}, "mean coordination number": {"bar": "missed, with an error in a change of 13% (15% among films), against a bar of 10% and 69% for predicting no change", "least_change_taken_as_resolved": "17%"}}}, "known_limit": "In the comparison with measurements, five of nine films with much La or Zr had a calculated κ of 1.6 to 1.8 times the measured one, though two of LaLuO₃ had a third too little. So a rise in κ that comes from adding either may not be real.", "atoms_in_the_cell": {"O": 62, "Sr": 16, "Zr": 23}, "density_g_per_cm3": 4.96, "youngs_modulus_gpa": 105.512, "mean_coordination": 6.333, "mean_bond_length_angstrom": 2.32, "formation_energy_ev_per_atom": -3.543, "bulk_modulus_gpa": 93.373, "shear_modulus_gpa": 40.221, "failures": [], "structure_from_the_learned_potential": {"cubic_cell_side_angstrom": 11.482, "positions_angstrom": {"O": [[1.019, 2.32, 7.389], [8.249, 2.896, 1.556], [7.294, 0.123, 8.554], [9.707, 4.394, 3.794], [7.132, 5.895, 8.62], [1.292, 7.941, 8.156], [11.15, 2.307, 10.186], [8.07, 4.184, 6.099], [0.72, 7.549, 4.986], [3.5, 1.551, 9.358], [5.517, 8.333, 6.853], [0.059, 2.005, 4.084], [3.35, 0.864, 4.498], [10.63, 6.074, 0.701], [3.444, 9.205, 5.073], [5.486, 2.173, 5.545], [6.894, 3.285, 8.486], [10.75, 8.316, 10.547], [3.64, 6.326, 6.349], [10.395, 8.875, 7.596], [2.781, 2.569, 2.723], [3.373, 9.408, 2.283], [9.689, 8.968, 2.797], [6.425, 3.784, 3.508], [9.682, 2.731, 7.946], [1.966, 0.431, 1.558], [5.522, 1.276, 2.472], [5.805, 8.263, 3.499], [11.359, 3.382, 1.31], [9.874, 5.995, 7.38], [7.76, 0.194, 0.425], [7.626, 8.519, 0.826], [4.767, 9.502, 9.247], [7.646, 8.998, 8.947], [7.415, 10.509, 3.05], [3.227, 6.902, 3.76], [7.682, 10.115, 6.34], [2.0, 8.696, 10.53], [4.428, 4.339, 1.901], [10.516, 0.892, 1.587], [7.432, 5.948, 2.306], [1.406, 11.087, 8.469], [0.568, 5.402, 10.082], [4.219, 4.916, 8.966], [2.04, 2.943, 0.09], [4.399, 11.242, 7.397], [0.964, 10.525, 3.921], [2.397, 6.02, 0.672], [1.0, 8.372, 1.624], [9.999, 0.313, 6.816], [6.097, 3.115, 11.242], [10.234, 11.053, 9.402], [8.94, 4.481, 10.208], [3.425, 3.846, 5.135], [0.638, 10.913, 11.13], [6.252, 6.122, 5.284], [3.789, 10.874, 11.224], [8.746, 1.405, 3.836], [0.969, 5.337, 6.535], [8.635, 7.084, 4.415], [1.251, 4.974, 3.325], [6.163, 5.784, 11.444]], "Sr": [[4.109, 1.737, 0.407], [7.69, 1.645, 6.383], [10.935, 3.603, 5.889], [8.103, 1.885, 10.222], [3.309, 1.712, 6.692], [9.863, 10.097, 0.651], [7.858, 7.506, 6.763], [2.103, 3.699, 9.222], [10.744, 6.669, 3.088], [6.308, 10.009, 11.022], [3.669, 7.394, 8.537], [9.933, 10.771, 4.46], [5.003, 10.625, 3.829], [5.376, 4.443, 6.654], [8.403, 7.036, 10.59], [4.518, 6.976, 1.66]], "Zr": [[5.95, 4.604, 9.81], [0.321, 9.478, 9.261], [2.296, 5.502, 5.014], [7.798, 5.222, 4.263], [7.488, 0.886, 2.254], [8.593, 4.489, 8.052], [3.339, 11.115, 9.178], [7.785, 8.371, 2.803], [1.665, 0.93, 3.512], [2.026, 8.786, 3.81], [0.515, 1.404, 0.353], [10.721, 4.369, 11.074], [10.015, 2.675, 2.783], [8.919, 10.342, 8.007], [4.625, 2.706, 3.819], [2.217, 9.988, 0.719], [6.543, 4.285, 1.465], [0.032, 7.145, 6.899], [0.799, 7.118, 11.446], [4.766, 7.547, 5.145], [5.983, 10.088, 7.707], [11.125, 1.23, 8.247], [2.239, 4.246, 1.706]]}}, "structure_relaxed_by_dft": {"cubic_cell_side_angstrom": 11.457, "positions_angstrom": {"O": [[1.018, 2.317, 7.364], [8.237, 2.896, 1.555], [7.266, 0.123, 8.549], [9.694, 4.393, 3.793], [7.098, 5.876, 8.591], [1.276, 7.913, 8.15], [11.134, 2.3, 10.154], [8.054, 4.164, 6.08], [0.738, 7.517, 4.971], [3.463, 1.534, 9.348], [5.506, 8.318, 6.83], [0.054, 1.998, 4.092], [3.348, 0.86, 4.491], [10.615, 6.06, 0.709], [3.439, 9.184, 5.067], [5.475, 2.162, 5.529], [6.864, 3.268, 8.464], [10.718, 8.31, 10.538], [3.635, 6.307, 6.331], [10.353, 8.85, 7.568], [2.773, 2.561, 2.706], [3.394, 9.412, 2.284], [9.688, 8.94, 2.785], [6.409, 3.785, 3.5], [9.647, 2.708, 7.94], [1.965, 0.44, 1.549], [5.508, 1.269, 2.463], [5.806, 8.254, 3.491], [11.336, 3.361, 1.309], [9.837, 5.977, 7.387], [7.743, 0.196, 0.418], [7.626, 8.5, 0.815], [4.744, 9.453, 9.245], [7.626, 8.97, 8.926], [7.42, 10.481, 3.034], [3.24, 6.88, 3.73], [7.647, 10.108, 6.316], [1.997, 8.687, 10.502], [4.42, 4.336, 1.893], [10.486, 0.88, 1.602], [7.424, 5.96, 2.305], [1.376, 11.067, 8.428], [0.561, 5.408, 10.056], [4.195, 4.893, 8.933], [2.034, 2.959, 0.081], [4.37, 11.198, 7.394], [0.96, 10.498, 3.897], [2.412, 6.024, 0.662], [1.024, 8.355, 1.636], [9.98, 0.308, 6.795], [6.083, 3.102, 11.22], [10.189, 11.035, 9.386], [8.916, 4.466, 10.19], [3.411, 3.844, 5.114], [0.643, 10.898, 11.085], [6.253, 6.115, 5.283], [3.794, 10.848, 11.206], [8.715, 1.412, 3.845], [0.96, 5.317, 6.54], [8.632, 7.074, 4.421], [1.241, 4.959, 3.316], [6.155, 5.779, 11.414]], "Sr": [[4.101, 1.728, 0.396], [7.675, 1.641, 6.356], [10.902, 3.586, 5.886], [8.085, 1.872, 10.193], [3.307, 1.699, 6.689], [9.82, 10.08, 0.654], [7.836, 7.49, 6.75], [2.085, 3.707, 9.183], [10.729, 6.643, 3.085], [6.292, 9.987, 11.012], [3.653, 7.363, 8.502], [9.916, 10.748, 4.45], [5.019, 10.61, 3.861], [5.364, 4.432, 6.633], [8.393, 7.033, 10.542], [4.537, 6.991, 1.633]], "Zr": [[5.927, 4.588, 9.785], [0.305, 9.456, 9.235], [2.276, 5.501, 5.006], [7.786, 5.207, 4.257], [7.472, 0.887, 2.249], [8.568, 4.468, 8.04], [3.308, 11.068, 9.165], [7.783, 8.328, 2.798], [1.66, 0.931, 3.51], [2.029, 8.763, 3.783], [0.516, 1.406, 0.359], [10.698, 4.36, 11.058], [9.991, 2.67, 2.786], [8.896, 10.326, 7.977], [4.608, 2.703, 3.801], [2.216, 9.974, 0.724], [6.532, 4.283, 1.456], [0.018, 7.125, 6.88], [0.805, 7.105, 11.412], [4.758, 7.53, 5.121], [5.968, 10.059, 7.714], [11.11, 1.217, 8.237], [2.251, 4.251, 1.697]]}}, "run_times": ["melt and quench on the learned potential PET-MAD-S 1.6 (with VASP's single points, to correct its pressure), 6 runs (99 to 101 atoms): 3,322 to 7,660 s each on 4 vCPUs (AMD EPYC, Intel Xeon).", "r²SCAN+rVV10 relaxation in VASP, 6 runs (99 to 101 atoms): 293 to 889 s each on 16 vCPUs (AMD EPYC, Intel Xeon).", "r²SCAN response to a field in VASP, 4 runs (99 to 101 atoms): 1,334 to 3,180 s each on 16 vCPUs (AMD EPYC, Intel Xeon).", "r²SCAN+rVV10 force constants in VASP, 4 runs (99 to 101 atoms): 564 to 1,047 s each on 16 vCPUs (AMD EPYC, Intel Xeon).", "r²SCAN+rVV10 elastic constants in VASP, 6 runs (99 to 101 atoms): 762 to 1,721 s each on 16 vCPUs (AMD EPYC, Intel Xeon).", "HSE06 levels in VASP, 4 runs (99 to 101 atoms): 311 to 432 s each on 16 vCPUs (AMD EPYC, Intel Xeon).", "r²SCAN optical spectrum in VASP, 4 runs (99 to 101 atoms): 752 to 1,433 s each on 16 vCPUs (AMD EPYC)."]}